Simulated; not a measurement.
{"formula": "CeAsSe", "space_group": "Pnma", "property": "relaxed structure and formation energy", "method": {"name": "r²SCAN", "program": "dft", "known_error": "On compounds other than oxides and halides in our tests, it missed measured formation enthalpies by 0.06 eV per atom and volumes by 1.6% on average. Its competing phases and elements may have used any of our builds. Put on one zero, their energies agreed within 0.13 meV per atom in nine of ten, but about one magnetic run in fifty ended in another state."}, "notes": ["The hull is built from a list of measured and predicted phases of these elements, in the same method. Most of those were relaxed by a learned potential and then loosely by DFT, which in a few left the potential's cell as it was.", "The states at the Fermi level are averaged over about 0.1 eV.", "A label such as Ce1 counts that element's sites, in the structure's order.", "The formation energy is relative to fcc Ce, black As (not its usual form) and trigonal Se.", "r²SCAN leaves the 4f electron of trivalent Ce at the Fermi level, which can make an insulator a metal. A partly filled 4f shell has several states in r²SCAN, and a calculation can end in one that is up to 0.1 eV per atom above the lowest.", "r²SCAN can give a metal moments that are too large, or that the real one lacks, and can choose the wrong order.", "The moment on Ce is the spin alone, without the orbital moment, which opposes the spin and is usually larger."], "caution": "Some of these results are doubtful; see the notes after them.", "values": {"formation_energy_eV_per_atom": -1.714, "energy_above_hull_meV_per_atom": 0, "cohesive_energy_eV_per_atom": 4.84, "band_gap_eV": 0.0, "states_at_fermi_level_per_eV_per_atom": 0.29, "unenhanced_sommerfeld_coefficient_mJ_per_K2_per_mol_of_atoms": 0.69, "density_g_per_cm3": 6.51, "volume_Å3_per_atom": 24.99, "magnetic_order": "ferromagnetic", "kind_of_order_is_decided_in_this_method": false, "net_moment_μB_per_formula_unit": 0.97, "dimensions_of_bonding": 3, "is_polar": false, "nearest_neighbours_Å": {"As–As": 2.51, "Ce–Se": 2.97}, "neighbours": {"Ce1": "5 Se at 3.00 to 3.12 Å and 4 As (2 at 3.27 and 2 at 3.33 Å)", "Ce2": "5 Se at 2.97 to 3.09 Å and 4 As (2 at 3.11 and 2 at 3.29 Å)", "As": "2 As at 2.51 and 2.52 Å (99° apart) and 4 Ce at 3.11 to 3.33 Å", "Se1": "5 Ce at 3.00 to 3.12 Å", "Se2": "5 Ce at 2.97 to 3.09 Å"}, "lowest_mixture_of_other_formulas": [{"formula": "Ce3AsSe3", "space_group": "P2_13", "share_of_atoms": 0.778, "formation_energy_eV_per_atom": -2.105, "structure_is_by_analogy": true}, {"formula": "As", "share_of_atoms": 0.222}], "energy_above_that_mixture_meV_per_atom": -77}, "measured": ["Measured at 295 K: a = 5.797 Å, b = 5.766 Å and c = 17.820 Å (Schlechte et al., Inorganic Chemistry, 2009; COD 4301628). The relaxed volume is 0.7% larger. In the measured cell, the relaxed fractional coordinates put every atom within 0.03 Å of its measured place.", "Measured: volume 24.82 Å³/atom (295 K, diffraction)."], "structure": {"cell": {"a": 5.815, "b": 5.791, "c": 17.806}, "sites": [["Ce", "4c", 0.0103, 0.25, 0.1374], ["Ce", "4c", 0.4884, 0.25, 0.856], ["As", "8d", 0.2139, 0.0335, 0.5018], ["Se", "4c", 0.008, 0.25, 0.3126], ["Se", "4c", 0.4915, 0.25, 0.6825]], "relaxed_in": "r²SCAN", "before_relaxation": {"source": "a measured one from the Crystallography Open Database", "space_group": "Pnma", "cell": {"a": 5.797, "b": 5.766, "c": 17.82}, "sites": [["Ce", "4c", 0.0111, 0.25, 0.137], ["Ce", "4c", 0.4883, 0.25, 0.8562], ["As", "8d", 0.2164, 0.0308, 0.5017], ["Se", "4c", 0.0098, 0.25, 0.3118], ["Se", "4c", 0.4909, 0.25, 0.6833]]}}, "notes_on_the_results": {"notes": ["DFT reaches this structure both by itself and after a learned potential has taken the relaxation's first steps. No distortion of lower symmetry was looked for, except any that an order of spins or orbitals brings, so the crystal may be unstable against one.", "Through its 4 As and 5 Se, each Ce shares faces with 4 Ce, edges with 8 Ce, and corners with 4 Ce.", "Another structure of this formula, in space group Cmce, lies 10 meV per atom above the crystal.", "The magnetic order is undecided, since the lowest states are too close to rank with confidence."]}, "run_times": {"relaxation_and_ground_state": ["r²SCAN single point, 2 runs (24 atoms, 18 k-points, spin-polarised): 8.5 to 10 min each on 4 vCPUs (AMD EPYC).", "r²SCAN single point, 51 runs (spin-polarised, light settings): from 2.5 min to 73 min (both of those: 24 atoms, 48 k-points) on 16 vCPUs, summing to 20 h.", "r²SCAN single point, 13 runs (spin-polarised): from 6.2 min (48 atoms, 24 k-points, light settings) to 2.1 h (48 atoms, 72 k-points) on 32 vCPUs, summing to 10 h.", "r²SCAN relaxation, 3 runs (24 atoms, spin-polarised): from 7.3 min (80 k-points, 4 steps) to 34 min (80 k-points, 13 steps) on 16 vCPUs (AMD EPYC), summing to 65 min.", "r²SCAN relaxation, 10 runs (spin-polarised): from 26 min (24 atoms, 80 k-points, 5 steps) to 1.9 h (24 atoms, 144 k-points, 4 steps) on 32 vCPUs, summing to 12 h.", "r²SCAN relaxation, with its SCF unconverged, 10 runs (spin-polarised): from 5.0 min (24 atoms, 32 k-points) to 25 min (24 atoms, 144 k-points) on 16 vCPUs, summing to 2.6 h.", "r²SCAN single point (24 atoms, 48 k-points, light settings): 33 s on 4 vCPUs (AMD EPYC).", "r²SCAN single point, 2 runs (48 atoms, 36 k-points, spin-polarised, light settings): 1.8 to 2.3 min each on 16 vCPUs (AMD EPYC).", "r²SCAN single point, with its SCF unconverged, 13 runs (spin-polarised): from 4.7 min (24 atoms, 48 k-points, light settings) to 1.7 h (48 atoms, 72 k-points) on 16 vCPUs, summing to 5.6 h.", "r²SCAN relaxation, unfinished (24 atoms, 144 k-points, spin-polarised): 5.0 h on 32 vCPUs (AMD EPYC).", "r²SCAN single point, out of memory (48 atoms, 72 k-points, spin-polarised): 2 s on 32 vCPUs (Intel Xeon).", "r²SCAN single point with band energies, with its SCF unconverged, 3 runs (24 atoms, 144 k-points, spin-polarised): from 8.2 min (bands at 110 k-points) to 12 min (bands at 26 k-points) on 16 vCPUs (AMD EPYC), summing to 31 min.", "r²SCAN single point with band energies, 3 runs (24 atoms, 144 k-points, spin-polarised): from 25 min (bands at 110 k-points) to 27 min (bands at 10 k-points) on 32 vCPUs (Intel Xeon), summing to 78 min.", "Together these used 1384 vCPU-hours."]}}